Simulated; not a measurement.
{"formula": "GaOsO4", "space_group": "I4_1md", "property": "Bader charges", "method": {"name": "r²SCAN, with Bader's analysis of the density", "program": "our DFT code", "known_error": "In our tests on over 100 crystals, our DFT code's and VASP's mean charges of an element differed by 0.01 e in the median, and by about 0.3 e at most, in perchlorates, where our DFT code's match a calculation with all the electrons."}, "notes": ["Sites are numbered by element in the order of the structure's list, and are given only where an element's atoms differ by 0.05 e or more.", "A Bader charge is not an oxidation state: in a salt it's usually smaller, and in an alloy it also counts how the atoms share the space.", "Our own script averages the atoms' charges, and gives any maximum of the density on a bond between two like atoms of a non-metal or metalloid to those atoms.", "Electrons between the atoms, as in an electride, count as an atom's unless the density has a maximum there.", "The values leave out spin–orbit coupling.", "The remaining notes are on the crystal's structure and ground state.", "The ground state's two gaps alone don't show whether spin–orbit coupling has inverted the bands.", "Without a U, r²SCAN can turn an insulating oxide or halide with moments into a metal.", "The magnetic orders were compared without spin–orbit coupling, which is strong on Os, and can change which is lowest.", "r²SCAN can give a metal moments that are too large, or that the real one lacks, and can choose the wrong order."], "values": {"mean_charges_e": {"Ga": 2.05, "Os": 2.41, "O": -1.12}, "charges_of_unlike_sites_e": {"O1": -1.14, "O2": -1.09}, "mean_basin_volumes_Å3": {"Ga": 7.0, "Os": 10.7, "O": 11.2}}, "structure": {"cell": {"a": 6.422, "c": 6.061}, "sites": [["Ga", "4a", 0, 0, 0], ["Os", "4a", 0, 0, 0.4896], ["O", "8b", 0, 0.1968, 0.2493], ["O", "8b", 0, 0.1942, 0.7397]], "relaxed_in": "r²SCAN", "starting_structure": "a calculated one, made by putting other elements into a structure from the Materials Project or the Crystallography Open Database and relaxing it with the learned potential PET-OMat"}, "ground_state": {"method": "r²SCAN", "program": "our DFT code", "energy_above_hull_meV_per_atom": 4, "magnetic_order": "antiferromagnetic"}, "run_times": {"this_property": ["Our DFT code, r²SCAN single point with Bader charges (12 atoms, 9×9×9 k-mesh, spin-polarised): 70 s on 16 vCPUs (Intel Xeon)."]}}